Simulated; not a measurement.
{"material": "amorphous Sn₅₅Zn₃₀In₁₅ oxide", "family": "amorphous oxide semiconductors", "design": {"base": "Sn", "second": "In", "second_percent": 15, "third": "Zn", "third_percent": 30, "fourth": null, "fourth_percent": 0}, "nominal_atomic_percent": {"In": 5.71, "O": 61.9, "Sn": 20.95, "Zn": 11.43}, "method": "One cell of this glass, which learned potentials quenched from the melt and DFT then relaxed. One cell's values scatter about the glass's. Springs kept the hot anions from pairing. So fast a quench leaves more disorder than a real glass has, and the composition may really crystallise or unmix. VASP then calculated the cells in r²SCAN+rVV10 at one k-point, without spin. A cell counts as relaxed if no force is over 0.15 eV/Å. A learned potential proposes how the ions follow a strain or a field, and directions in which it slides are pinned. That can leave one cell's modulus a fifth too high. The moduli are Voigt's averages, an upper bound. Neighbours are counted within 1.32 times the cation's usual distance to its three nearest anions, and their means are over the cations. The mean bond length averages each kind of bond's median. The formation energy is from the elements' crystals and molecules, whose runs had their own cutoff and k-meshes, with no correction. The electrons' responses are plain r²SCAN's. ε∞ is from our DFT code, by perturbation theory on a 3×3×3 mesh, with the cells as VASP had relaxed them. The ions' part of κ is VASP's, with Born charges from a finite field at one k-point. The spectrum is VASP's, of independent electrons on a 3×3×3 mesh, with the empty bands raised by HSE06's shift. Tauc's line is fitted where α is 30,000 to 200,000 per cm, and no gap is given where it ends well below the cells' lowest transitions. The index is at 633 nm, from our DFT code's ε∞, with that spectrum's dispersion.", "check_against_measurements": {"summary": "Against measurements on dense films and bulk glasses of oxides and oxynitrides, this method's mean error, and its root-mean-square error in a change, were: density 1% low and 5% (45 cases); Young's modulus 18% low and 21% (29 cases); index 1% high and 3% (34 cases); dielectric constant κ 3% low and 37% (76 cases); Tauc gap 13% low and 23% (31 cases, and 1 with no value). Over amorphous materials of all sorts, they were 1% high and 2% for 50 bond lengths, and 1% high and 13% for 53 coordination numbers. No formation energy or thermal conductivity was compared. Those cases had ε∞ from VASP's finite field at one k-point, so the index and κ with our DFT code's ε∞ haven't been compared with measurements.", "properties": {"density": {"bar": "met", "least_change_taken_as_resolved": "12%"}, "Young's modulus": {"bar": "missed, with an error in a change of 21% (23% among films), against a bar of 11% and 64% for predicting no change", "least_change_taken_as_resolved": "26%"}, "refractive index": {"bar": "missed, with an error in a change of 4.1% among films, against a bar of 3.5% and 19% for predicting no change", "least_change_taken_as_resolved": "7%"}, "dielectric constant κ": {"bar": "missed, with an error in a change of 37% (45% among films), against a bar of 15% and 90% for predicting no change", "least_change_taken_as_resolved": "57%"}, "mean bond length": {"bar": "missed, with an error in a change of 2.7% among films, against a bar of 2% and 22% for predicting no change", "least_change_taken_as_resolved": "4%"}, "mean coordination number": {"bar": "missed, with an error in a change of 13% (15% among films), against a bar of 10% and 69% for predicting no change", "least_change_taken_as_resolved": "17%"}}}, "atoms_in_the_cell": {"In": 6, "O": 63, "Sn": 21, "Zn": 12}, "density_g_per_cm3": 6.574, "youngs_modulus_gpa": 132.055, "mean_coordination": 5.564, "mean_bond_length_angstrom": 2.081, "formation_energy_ev_per_atom": -1.724, "static_dielectric_constant": 16.274, "refractive_index": 2.157, "bulk_modulus_gpa": 119.566, "shear_modulus_gpa": 50.176, "electronic_dielectric_constant": 4.405, "hse06_gap_between_levels_at_gamma_ev": 2.22, "failures": [], "structure_from_the_learned_potential": {"cubic_cell_side_angstrom": 10.798, "positions_angstrom": {"In": [[6.678, 4.451, 8.758], [9.666, 4.357, 7.35], [2.198, 7.937, 0.275], [2.688, 9.944, 8.48], [4.41, 10.61, 0.564], [8.237, 1.345, 6.263]], "O": [[1.083, 9.156, 9.68], [6.836, 0.073, 5.281], [6.538, 10.255, 7.874], [6.568, 0.323, 10.285], [2.598, 2.757, 6.276], [7.75, 2.838, 4.665], [4.936, 6.308, 1.717], [4.15, 7.66, 7.232], [2.992, 3.661, 1.534], [10.434, 5.761, 2.913], [10.259, 2.669, 3.558], [4.015, 0.027, 4.04], [8.146, 4.373, 2.367], [6.698, 8.075, 3.35], [2.341, 6.001, 0.915], [2.057, 3.74, 3.893], [9.242, 8.753, 3.068], [3.819, 8.876, 10.048], [2.672, 5.605, 6.361], [1.479, 9.125, 4.282], [6.008, 2.672, 9.564], [5.819, 9.009, 1.094], [4.771, 2.566, 4.394], [7.733, 3.346, 7.198], [1.01, 0.185, 7.49], [1.557, 0.815, 4.806], [7.136, 8.147, 6.031], [10.271, 2.199, 6.64], [4.016, 10.521, 6.963], [8.695, 1.989, 1.114], [10.087, 8.279, 5.349], [1.901, 6.664, 3.8], [0.615, 1.021, 10.313], [9.569, 0.156, 4.918], [7.878, 6.94, 1.092], [10.55, 6.316, 7.166], [10.554, 4.437, 5.434], [3.092, 4.33, 9.477], [5.344, 5.105, 4.594], [2.852, 1.008, 1.609], [4.41, 7.949, 4.619], [5.387, 1.991, 6.779], [2.106, 6.68, 9.079], [8.893, 0.758, 8.341], [5.157, 5.969, 9.724], [10.782, 3.568, 8.913], [0.324, 0.314, 2.192], [5.695, 3.823, 1.144], [10.472, 6.545, 10.036], [7.224, 8.053, 9.46], [8.162, 5.916, 8.091], [8.96, 9.615, 0.153], [1.567, 8.57, 6.875], [0.674, 8.469, 1.558], [3.283, 9.139, 1.934], [3.767, 0.721, 9.542], [8.06, 4.608, 10.372], [5.289, 4.748, 7.26], [7.715, 10.742, 2.657], [8.153, 5.787, 5.226], [0.481, 3.906, 0.92], [5.498, 1.221, 1.842], [9.436, 8.679, 8.037]], "Sn": [[6.177, 3.631, 5.699], [0.436, 7.651, 8.469], [0.846, 2.738, 5.189], [8.817, 7.235, 6.592], [1.477, 4.957, 2.433], [9.108, 4.42, 4.044], [2.197, 10.583, 3.048], [7.808, 8.86, 1.695], [8.041, 9.9, 9.174], [4.086, 4.889, 0.381], [3.759, 1.239, 5.653], [10.756, 1.569, 8.549], [4.812, 8.056, 2.672], [8.507, 6.564, 10.048], [0.385, 10.018, 5.798], [5.452, 1.011, 8.535], [3.726, 5.803, 8.105], [0.119, 7.723, 3.351], [2.741, 7.451, 5.574], [6.776, 2.127, 0.572], [9.39, 1.0, 2.883]], "Zn": [[9.356, 3.876, 0.891], [1.504, 2.18, 0.783], [6.323, 6.736, 4.883], [3.485, 4.38, 5.074], [5.462, 7.881, 10.158], [6.718, 5.459, 1.844], [6.005, 0.636, 3.668], [1.149, 4.87, 9.936], [0.047, 10.089, 0.449], [5.492, 9.078, 6.661], [7.998, 9.403, 4.589], [4.192, 2.565, 2.51]]}}, "structure_relaxed_by_dft": {"cubic_cell_side_angstrom": 10.791, "positions_angstrom": {"In": [[6.675, 4.457, 8.753], [9.655, 4.357, 7.348], [2.201, 7.933, 0.281], [2.678, 9.956, 8.483], [4.411, 10.607, 0.564], [8.221, 1.334, 6.261]], "O": [[1.083, 9.149, 9.679], [6.82, 0.077, 5.277], [6.536, 10.257, 7.865], [6.565, 0.321, 10.287], [2.579, 2.751, 6.284], [7.743, 2.836, 4.658], [4.936, 6.296, 1.719], [4.147, 7.645, 7.229], [2.997, 3.65, 1.523], [10.423, 5.753, 2.922], [10.247, 2.661, 3.559], [4.007, 0.024, 4.037], [8.142, 4.359, 2.359], [6.693, 8.07, 3.35], [2.356, 5.997, 0.913], [2.046, 3.724, 3.88], [9.233, 8.756, 3.066], [3.813, 8.889, 10.035], [2.667, 5.592, 6.346], [1.479, 9.11, 4.287], [6.019, 2.675, 9.554], [5.811, 9.007, 1.095], [4.744, 2.572, 4.398], [7.724, 3.34, 7.196], [1.002, 0.186, 7.493], [1.549, 0.808, 4.8], [7.13, 8.143, 6.032], [10.259, 2.191, 6.636], [3.996, 10.501, 6.949], [8.694, 1.984, 1.106], [10.09, 8.255, 5.341], [1.914, 6.653, 3.784], [0.633, 1.027, 10.303], [9.557, 0.144, 4.927], [7.888, 6.944, 1.096], [10.545, 6.307, 7.169], [10.548, 4.434, 5.433], [3.104, 4.313, 9.465], [5.348, 5.1, 4.577], [2.851, 0.996, 1.606], [4.407, 7.94, 4.615], [5.363, 1.999, 6.778], [2.108, 6.668, 9.074], [8.889, 0.764, 8.354], [5.158, 5.969, 9.711], [10.766, 3.569, 8.918], [0.325, 0.308, 2.196], [5.704, 3.825, 1.134], [10.468, 6.546, 10.031], [7.221, 8.057, 9.459], [8.147, 5.925, 8.087], [8.957, 9.608, 0.155], [1.57, 8.563, 6.875], [0.678, 8.456, 1.566], [3.277, 9.128, 1.938], [3.763, 0.744, 9.532], [8.063, 4.613, 10.364], [5.286, 4.747, 7.247], [7.702, 10.748, 2.64], [8.147, 5.776, 5.23], [0.488, 3.909, 0.921], [5.49, 1.229, 1.839], [9.435, 8.685, 8.023]], "Sn": [[6.17, 3.63, 5.695], [0.442, 7.646, 8.463], [0.839, 2.731, 5.186], [8.812, 7.228, 6.585], [1.482, 4.959, 2.429], [9.097, 4.415, 4.041], [2.191, 10.566, 3.045], [7.798, 8.864, 1.694], [8.037, 9.898, 9.169], [4.096, 4.88, 0.377], [3.744, 1.234, 5.654], [10.749, 1.574, 8.548], [4.805, 8.042, 2.666], [8.504, 6.569, 10.042], [0.382, 10.006, 5.802], [5.456, 1.021, 8.531], [3.721, 5.789, 8.091], [0.112, 7.714, 3.35], [2.74, 7.442, 5.57], [6.775, 2.13, 0.576], [9.384, 0.993, 2.881]], "Zn": [[9.363, 3.872, 0.882], [1.523, 2.188, 0.78], [6.312, 6.734, 4.883], [3.484, 4.368, 5.056], [5.449, 7.885, 10.13], [6.727, 5.46, 1.825], [5.995, 0.627, 3.657], [1.155, 4.862, 9.931], [0.05, 10.086, 0.443], [5.481, 9.067, 6.663], [7.98, 9.395, 4.592], [4.175, 2.553, 2.519]]}}, "run_times": ["r²SCAN response to a field in our DFT code, 4 runs (100 to 102 atoms): 30 to 31 s each on one H100."]}